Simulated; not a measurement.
{"formula": "V2CuAl", "space_group": "I4/mmm", "property": "electric field gradients and quadrupole couplings", "method": {"name": "r²SCAN", "program": "dft", "known_error": "In our tests on 74 crystals, none a known magnet or with a U, 83 quadrupole couplings lay typically 10% from the measured ones, but small ones can be far off, and in four salts with nearly degenerate d orbitals Fe's Mössbauer splittings were mostly 1.6 to 3 times too large."}, "notes": ["The gradients are for atoms at rest. Vzz is the tensor's principal value of largest size. A coupling is the size of eQVzz/h, for the isotope's tabulated quadrupole moment Q (Stone, IAEA, INDC(NDS)-0833, 2021).", "The gradients are those of the magnetic state, whose order, uneven filling of the orbitals or slight distortion can give a site a gradient or an asymmetry that the structure's symmetry forbids. Where it makes a site's atoms differ, the largest is given. An NQR line leaves out the hyperfine field of that order, which would split it.", "The remaining notes are on the crystal's structure and ground state.", "r²SCAN can give a metal moments that are too large, or that the real one lacks, and can choose the wrong order."], "caution": "Some of these results are doubtful; see the notes after them.", "values": {"sites": {"V": {"Vzz_1e21_V_per_m2": -0.45, "asymmetry": 0.0, "isotope": "51V", "quadrupole_coupling_size_MHz": 0.563, "highest_NQR_line_MHz": 0.121}, "Cu": {"Vzz_1e21_V_per_m2": -5.06, "asymmetry": 0.0, "Vzz_axis": "along c", "isotope": "63Cu", "quadrupole_coupling_size_MHz": 26.9, "highest_NQR_line_MHz": 13.4}, "Al": {"Vzz_1e21_V_per_m2": -2.4, "asymmetry": 0.0, "isotope": "27Al", "quadrupole_coupling_size_MHz": 8.51, "highest_NQR_line_MHz": 2.55}}}, "structure": {"cell": {"a": 3.599, "c": 8.298}, "sites": [["V", "4d", 0, 0.5, 0.25], ["Cu", "2a", 0, 0, 0], ["Al", "2b", 0, 0, 0.5]], "relaxed_in": "r²SCAN", "starting_structure": "a calculated one from the Alexandria database"}, "ground_state": {"method": "r²SCAN", "program": "dft", "energy_above_hull_meV_per_atom": 13, "magnetic_order": "antiferromagnetic"}, "notes_on_the_results": {"notes": ["By Löwdin's projections, Cu's d orbitals hold 9.65 electrons, and dxy + dx²−y² − (dxz + dyz)/2 − dz² is +0.01, with z along the axis of Vzz. These counts move charge from anions to cations, so they compare only between sites with like neighbours, and to about 0.03 electron. A positive imbalance makes Vzz more positive, but uneven p orbitals, which aren't counted, often outweigh it.", "At V and Al, a coarser mesh of k-points may change the gradient by up to a quarter, or by 0.04 × 10²¹ V/m² where it is small."]}, "run_times": {"this_property": ["r²SCAN single point with electric field gradients, 2 runs (4 atoms, spin-polarised): 66 s (7,776 k-points) and 3.8 min (21,296 k-points) on 16 vCPUs (Intel Xeon).", "r²SCAN single point (4 atoms, 4,000 k-points, spin-polarised): 3.2 min on 4 vCPUs (Intel Xeon).", "Together these used 90 vCPU-minutes."]}}